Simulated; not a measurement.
{"formula": "V2SiO4", "space_group": "Pnma", "property": "Bader charges", "method": {"name": "r²SCAN+U (U = 1 eV on V), with Bader's analysis of the density", "program": "our DFT code", "known_error": "In our tests on over 100 crystals, our DFT code's and VASP's mean charges of an element differed by 0.01 e in the median, and by about 0.3 e at most, in perchlorates, where our DFT code's match a calculation with all the electrons."}, "notes": ["A Bader charge is not an oxidation state: in a salt it's usually smaller, and in an alloy it also counts how the atoms share the space.", "Our own script averages the atoms' charges, and gives any maximum of the density on a bond between two like atoms of a non-metal or metalloid to those atoms.", "The remaining notes are on the crystal's structure and ground state.", "A non-collinear magnetic order, of which none was calculated, may be lower.", "In our tests on oxides, the gap in r²SCAN with a U missed measured ones by 0.5 eV on average, and was about as often too wide as too narrow.", "r²SCAN+U can choose the wrong magnetic order, or give one to a crystal that really has none."], "caution": "The crystal's structure or ground state is in some doubt; see the notes after the results.", "structure": {"cell": {"a": 10.484, "b": 6.076, "c": 4.862}, "sites": [["V", "4a", 0, 0, 0], ["V", "4c", 0.2274, 0.25, 0.494], ["Si", "4c", 0.4053, 0.25, 0.9281], ["O", "4c", 0.05, 0.25, 0.7066], ["O", "4c", 0.405, 0.25, 0.2605], ["O", "8d", 0.1614, 0.5362, 0.2786]], "relaxed_in": "r²SCAN+U (U = 1 eV on V)", "starting_structure": "a calculated one from the Alexandria database"}, "values": {"mean_charges_e": {"V": 1.53, "Si": 3.29, "O": -1.59}, "mean_basin_volumes_Å3": {"V": 10.5, "Si": 2.9, "O": 13.4}}, "ground_state": {"method": "r²SCAN+U", "program": "our DFT code", "energy_above_hull_meV_per_atom": 27, "magnetic_order": "antiferromagnetic", "kind_of_order_is_decided_in_this_method": false}, "notes_on_the_results": {"notes": ["The remaining notes are on the crystal's structure and ground state.", "The crystal lies 27 meV per atom above another structure of this formula, one from the Materials Project in space group Fd-3m.", "The magnetic order is undecided, since the lowest states are too close to rank with confidence.", "In its magnetic order, a distortion shifts atoms by up to 0.04 Å, which is averaged out in the structure that is given."]}, "run_times": {"this_property": ["Our DFT code, r²SCAN+U single point with Bader charges (28 atoms, 120 k-points, spin-polarised): 90 s on 16 vCPUs (Intel Xeon)."]}}